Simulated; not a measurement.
{"formula": "Ag3Ga", "space_group": "P-6m2", "property": "Bader charges", "method": {"name": "r²SCAN, with Bader's analysis of the density", "program": "our DFT code", "known_error": "In our tests on over 100 crystals, our DFT code's and VASP's mean charges of an element differed by 0.01 e in the median, and by about 0.3 e at most, in perchlorates, where our DFT code's match a calculation with all the electrons."}, "notes": ["Sites are numbered by element in the order of the structure's list, and are given only where an element's atoms differ by 0.05 e or more.", "A Bader charge is not an oxidation state: in a salt it's usually smaller, and in an alloy it also counts how the atoms share the space.", "Our own script averages the atoms' charges, and gives any maximum of the density on a bond between two like atoms of a non-metal or metalloid to those atoms.", "Electrons between the atoms, as in an electride, count as an atom's unless the density has a maximum there."], "caution": "The crystal's structure or ground state is in some doubt; see the notes after the results.", "structure": {"cell": {"a": 2.93, "c": 9.162}, "sites": [["Ag", "1a", 0, 0, 0], ["Ag", "2h", "1/3", "2/3", 0.2579], ["Ga", "1b", 0, 0, 0.5]], "relaxed_in": "r²SCAN", "starting_structure": "a calculated one from the Materials Project"}, "values": {"mean_charges_e": {"Ag": -0.05, "Ga": 0.16}, "charges_of_unlike_sites_e": {"Ag1": -0.01, "Ag2": -0.08}, "mean_basin_volumes_Å3": {"Ag": 17.5, "Ga": 15.7}}, "ground_state": {"method": "r²SCAN", "program": "our DFT code", "energy_above_hull_meV_per_atom": 23, "magnetic_order": "none"}, "notes_on_the_results": {"notes": ["The remaining notes are on the crystal's structure and ground state.", "Another structure of this formula, one built by analogy with a form of Ag₃Al, in space group R3, lies 23 meV per atom below the crystal."]}, "run_times": {"this_property": ["Our DFT code, r²SCAN single point with Bader charges (4 atoms, 4,232 k-points): 39 s on 4 vCPUs (Intel Xeon)."]}}